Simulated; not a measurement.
{"formula": "Ba3(BO3)As", "space_group": "P6_3/mmc", "property": "electric field gradients and quadrupole couplings", "method": {"name": "r²SCAN", "program": "dft", "known_error": "In our tests on 74 crystals, 83 quadrupole couplings of various elements lay typically 10% from the measured ones, and within 25% four times in five, though small ones can be far off."}, "notes": ["The gradients are for atoms at rest. Vzz is the tensor's principal value of largest size. A coupling is the size of eQVzz/h, for the isotope's tabulated quadrupole moment Q (Stone, IAEA, INDC(NDS)-0833, 2021). A site's number counts its element's sites in the structure's order.", "The remaining notes are on the crystal's structure and ground state.", "The gap in r²SCAN is typically 20 to 30% too narrow, by our tests."], "values": {"sites": {"Ba1": {"Vzz_1e21_V_per_m2": 13.9, "asymmetry": 0.0, "isotope": "137Ba", "quadrupole_coupling_size_MHz": 79.5, "highest_NQR_line_MHz": 39.8}, "Ba2": {"Vzz_1e21_V_per_m2": -3.22, "asymmetry": 0.0, "isotope": "137Ba", "quadrupole_coupling_size_MHz": 18.4, "highest_NQR_line_MHz": 9.19}, "B": {"Vzz_1e21_V_per_m2": 2.68, "asymmetry": 0.0, "isotope": "11B", "quadrupole_coupling_size_MHz": 2.63, "highest_NQR_line_MHz": 1.32}, "As": {"Vzz_1e21_V_per_m2": -1.81, "asymmetry": 0.0, "Vzz_axis": "along c (towards a neighbouring Ba)", "isotope": "75As", "quadrupole_coupling_size_MHz": 13.6, "highest_NQR_line_MHz": 6.81}, "O": {"Vzz_1e21_V_per_m2": -5.5, "asymmetry": 0.68, "isotope": "17O", "quadrupole_coupling_size_MHz": 3.4, "highest_NQR_line_MHz": 0.949}}}, "structure": {"cell": {"a": 5.535, "c": 13.911}, "sites": [["Ba", "2b", 0, 0, 0.25], ["Ba", "4f", "1/3", "2/3", 0.6021], ["B", "2c", "1/3", "2/3", 0.25], ["As", "2a", 0, 0, 0], ["O", "6h", 0.4781, 0.9562, 0.25]], "relaxed_in": "r²SCAN", "starting_structure": "a measured one from the Crystallography Open Database"}, "ground_state": {"method": "r²SCAN", "program": "dft", "energy_above_hull_meV_per_atom": 0, "magnetic_order": "none"}, "notes_on_the_results": {"notes": ["By Löwdin's projections, As's p orbital along the axis of Vzz holds 1.37 electrons, and the two across it 1.38 each on average. These counts move charge from anions to cations, so they compare only between sites with like neighbours, and to about 0.03 electron. So small an imbalance says little about the gradient."]}, "run_times": {"this_property": ["r²SCAN single point with electric field gradients (16 atoms, 147 k-points): 14 s on 4 vCPUs (AMD EPYC).", "r²SCAN single point (16 atoms, 147 k-points): 12 s on 4 vCPUs (AMD EPYC).", "Together these used 1.7 vCPU-minutes."]}}